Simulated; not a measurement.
{"step": "SiBrCl3* → SiCl3* + Br*", "face": "Mo₃Si(110)", "about": "Part of a network of reactions for the thermal atomic layer deposition of Mo3Si on itself. The slab was cut from the crystal at rev-vdW-DF2's lattice (a = 4.891 Å), and is 6.7 Å thick, with its lowest 44% of atoms held and Si outermost. In rev-vdW-DF2 it had the lowest surface energy of 15 endings of 5 low-index faces that aren't polar, each in its smallest cell, at chemical potentials midway between those of the film's equilibria with its two neighbouring solids. In rev-vdW-DF2's tests of this slab with Cl, CO and an adatom, a finer k-mesh than the energies' moved an energy of adsorption by up to 0.008 eV (0.5%), a wider cell (where the site was the same) by 0.005 eV (0.3%), and more held layers by 0.05 eV (3.1%), where the percentages are of those energies' mean size.", "method": "Plane-wave PAW DFT in our DFT code. rev-vdW-DF2 made the structures and vibrations, from starts that learned potentials proposed, and r²SCAN+rVV10, optB88-vdW and RPBE are single points on those structures. optB88-vdW is close kin to rev-vdW-DF2, so their agreement shows little, and RPBE has no dispersion, so it binds large fragments too weakly. A star marks what is adsorbed. Each fragment is alone in its cell on a clean face, where a film that grows is crowded and rough. Energies are electronic, with no zero-point energy unless they say so. The slab is Mo48Si24, with its lowest 32 atoms held, in a cell of 1.35 nm² by 25 Å, with a dipole correction. Its k-mesh is 2×2 shifted for structures and 3×3 shifted for energies, which are extrapolated from a Gaussian smearing of 0.2 eV. Each energy had a search for lower electronic states. rev-vdW-DF2's also tested for a magnet, and the other methods have spin only where it found one. Wavenumbers are with the slab held still, so by the reduced mass the stretch of a bond to one of its atoms is too low, by up to about half where that atom is much the lighter. Reactants and products are each at their lowest found, and apart, from runs that aren't among those timed here. For a metal complex that any cycle doses, a whole silane, H2, O2, O3 and N2O, that is only among the forms in which it lands from the gas. Free molecules and solids were relaxed in rev-vdW-DF2 too, in cells and meshes of their own, and each method has one cutoff for them and the slab. Atoms count as bonded within 1.22 times the sum of their covalent radii plus 0.1 Å, and hollows of different stacking aren't told apart.", "search": "The learned potential PET-MAD began 18 scans and 40 guesses with the bonds half made, and refined the lowest, which it also tried at 24 other places. Another learned potential climbed from 32 copies of the lowest tops. DFT tried 3 of the lowest paths, and a lower one may exist. Moves between sites and conformers are taken to be faster than the step. One calculator jumped between all these structures, which is the likely cause of any warning on its trajectory's energy.", "known_errors": ["Against 15 barriers of small molecules on Ru, Rh, Ir and NiAl, derived from measurements (three are those of functionals that match molecular beams, one of them RPBE), the mean absolute error was 0.41 eV (46% of the mean size) in rev-vdW-DF2, 0.50 (55%) in r²SCAN+rVV10, 0.35 (39%) in optB88-vdW and 0.16 (18%) in RPBE. On average rev-vdW-DF2 put the 7 from the gas 0.56 eV (77%) too low, the 5 splittings on the surface 0.29 eV (31%) too low and the 3 recombinations 0.28 eV (22%) too high. In rev-vdW-DF2, 29 differences between them of over 0.2 eV (0.87 on average) were 58% off, and 86% had the right sign. So rev-vdW-DF2 missed our pass mark (0.2 eV and 25%, with differences under 50% off and 85% right in sign). RPBE met it. Trends between faces are barely tested. No measured case had a halogen, a precursor or a large ligand, or was on Mo or a silicide.", "A random 162 steps were searched again on PET-MAD alone, about three times as hard and from another seed. In rev-vdW-DF2 its top was over 0.1 eV lower (about 14% of a typical barrier) in 24, and that much higher in 11. Only 10 of the lower ones were converged saddles that lead to the products, and those were at most 0.5 eV lower.", "As a test of the program alone, VASP made r²SCAN+rVV10 single points on the same structures for 1099 steps of smaller fragments without spin. Its barriers differed from our DFT code's by a mean 0.004 eV (0.6% of their mean size), and by at most 0.03."], "outcome": "The top is a saddle that was converged on DFT's forces, with a negative curvature along its mode. DFT relaxations from its two sides gave the structures before and after it. Those could stop at 0.05 eV/Å, so either may be a shelf and no true minimum. It's the highest point of a path of several stages, not all of which DFT followed. The reactants are still whole on both sides of this saddle, so it only changes how they're bound. A further search went on from there towards the products, and its top lies 1.04 eV lower in rev-vdW-DF2.", "top_above_the_reactants_eV": {"rev-vdW-DF2": 0.17, "r²SCAN+rVV10": 0.28, "optB88-vdW": 0.22, "RPBE": 0.44, "range": "0.27 eV, 97% of their mean size (0.11 eV without RPBE)"}, "top_above_the_free_molecule_eV": {"rev-vdW-DF2": -0.34, "r²SCAN+rVV10": -0.27, "optB88-vdW": -0.38, "RPBE": 0.78, "range": "1.16 eV, 262% of their mean size (0.11 eV without RPBE)", "signs": "differ, but only by RPBE's"}, "reaction_energy_eV": {"rev-vdW-DF2": -1.37, "r²SCAN+rVV10": -1.21, "optB88-vdW": -1.32, "RPBE": -1.04, "range": "0.33 eV, 27% of their mean size (0.16 eV without RPBE)", "signs": "agree"}, "rates": {"about": "By transition-state theory, at kT/h over the highest in free energy of the top and the two sides, with no tunnelling, diffusion or count of equivalent paths. Where two fragments meet, a constant is per site, and is to be multiplied by both coverages. The adsorbate's atoms vibrate harmonically on a rigid slab, with imaginary modes and those under 50 cm⁻¹ raised to that, which understates the entropy of what is loosely bound.", "°C": [200, 300, 400], "forward": {"rev-vdW-DF2_zero_point_change_to_the_top_eV": -0.02, "rev-vdW-DF2_prefactor_over_the_top_at_300_°C_per_s": "1.7e+12", "log10_rate_constant_per_s": {"rev-vdW-DF2": [10.6, 10.9, 11.1], "r²SCAN+rVV10": [9.5, 10.0, 10.3], "optB88-vdW": [10.1, 10.5, 10.8], "RPBE": [7.8, 8.6, 9.1], "range": [2.8, 2.3, 2.0], "range_without_RPBE": [1.1, 0.9, 0.8]}}, "backward": {"rev-vdW-DF2_zero_point_change_to_the_top_eV": 0.0, "rev-vdW-DF2_prefactor_over_the_top_at_300_°C_per_s": "2.7e+12", "log10_rate_constant_per_s": {"rev-vdW-DF2": [-4.0, -1.1, 0.9], "r²SCAN+rVV10": [-3.5, -0.7, 1.3], "optB88-vdW": [-4.0, -1.1, 0.9], "RPBE": [-3.3, -0.6, 1.4], "range": [0.7, 0.5, 0.5], "range_without_RPBE": [0.5, 0.4, 0.4]}}, "from_the_gas": {"about": "Of an ideal gas that is trapped at every collision, and then either leaves or takes this step, on 15 sites a nm².", "collisions_per_site_and_s_at_10_Pa": [5500.0, 5000.0, 4600.0], "log10_chance_per_collision": {"rev-vdW-DF2": [-1.1, -1.5, -1.8], "r²SCAN+rVV10": [-1.8, -2.1, -2.3], "optB88-vdW": [-0.7, -1.2, -1.5], "RPBE": [-13.0, -11.4, -10.2], "range": [12.3, 10.2, 8.7], "range_without_RPBE": [1.1, 0.9, 0.8]}}}, "in_rev-vdW-DF2": {"apart": {"SiBrCl3*": "Br to 1 Mo", "Br*": "Br to 1 Mo and 1 Si", "SiCl3*": "Si to 1 Mo; Cl to 1 Mo"}, "along_the_path": {"before": {"eV_against_the_top_on_the_structures_mesh": -0.17, "parting_Si2–Br5_Å": 2.25, "bonded": "Br to 1 Mo"}, "top": {"eV_against_the_top_on_the_structures_mesh": 0.0, "parting_Si2–Br5_Å": 2.34, "bonded": "Cl to 1 Mo; Br to 1 Mo"}, "after": {"eV_against_the_top_on_the_structures_mesh": -1.23, "parting_Si2–Br5_Å": 2.59, "bonded": "Cl to 1 Mo (×2); Si to 1 Si; Br to 1 Mo"}}, "at_the_top": {"bonds_to_the_slab_Å": {"Cl1–Mo(s)": [2.78], "Br5–Mo(s)": [2.74]}, "own_bonds_Å": {"Cl1–Si2": 2.11, "Si2–Cl3": 2.07, "Si2–Cl4": 2.07, "Si2–Br5": 2.34}, "bader_charge_e": -0.23, "bader_charges_e": {"Cl1": -0.71, "Si2": 2.42, "Cl3": -0.71, "Cl4": -0.71, "Br5": -0.52}, "work_function_eV": {"clean": 4.7, "with_it": 4.72}, "d_band_centre_of_the_bonded_atoms_when_clean_eV": -0.28, "largest_move_of_a_slab_atom_Å": 0.1, "wavenumbers_cm-1": "88i 32 40 50 62 81 103 126 147 154 195 253 431 498 524", "structure_Å": "Cl1 0.00 0.00 2.28; Si2 0.76 1.86 2.94; Cl3 2.82 1.90 3.11; Cl4 0.15 1.84 4.92; Br5 -0.58 3.63 2.19; Mo(s) 0.10 0.19 -0.50; Mo(s) -0.75 3.23 -0.52"}}, "notes": ["SiBrCl3* is taken as it lands from the gas, with no full bond from its Si to the slab. A form with one may be much lower, and may be the one in which it lands on another face.", "In RPBE the reactant lies above the free molecule at this structure, so that method's rates here mean little."], "run_times": ["a search for a fragment's poses with the learned potential PET-MAD (77 atoms): 736 s on 16 vCPUs (AMD EPYC).", "a search for a step's saddles with the learned potential PET-MAD, 2 runs (77 atoms): 1,186 to 1,261 s each on 16 vCPUs (AMD EPYC).", "rev-vdW-DF2 search for a saddle and its ends in our DFT code, with the learned potential PET-MAD choosing the steps, 3 runs (77 atoms): 524 to 836 s each on 16 vCPUs (AMD EPYC).", "rev-vdW-DF2 relaxation of a slab in our DFT code (72 atoms): 31 s on 16 vCPUs (AMD EPYC).", "rev-vdW-DF2 single point on a slab in our DFT code, with a search for lower electronic states, 3 runs (72 to 77 atoms): 15 to 466 s each on 16 vCPUs (AMD EPYC).", "r²SCAN+rVV10 single point on a slab in our DFT code, with a search for lower electronic states, 2 runs (72 to 77 atoms): 108 to 257 s each on 16 vCPUs (AMD EPYC).", "optB88-vdW single point on a slab in our DFT code, with a search for lower electronic states, 2 runs (72 to 77 atoms): 43 to 75 s each on 16 vCPUs (AMD EPYC).", "RPBE single point on a slab in our DFT code, with a search for lower electronic states, 2 runs (72 to 77 atoms): 35 to 58 s each on 16 vCPUs (AMD EPYC).", "searches for saddles and their ends with a learned potential, and not DFT (77 atoms): 23 s on one shared H100.", "rev-vdW-DF2 force constants of an adsorbate by finite differences in our DFT code (77 atoms): 749 s on 16 vCPUs (AMD EPYC)."]}